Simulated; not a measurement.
{"formula": "MgZr4Au5", "space_group": "P4/mmm", "property": "magnetic ground state among collinear orders", "method": {"name": "r²SCAN", "program": "dft", "known_error": "On metals with no moment on V to Ni or in an f shell in our tests, it told rightly whether a magnet has a net moment or is an antiferromagnet in 4 of 7, gave moments to 7 of 18 that have no magnetic order, and made weak magnets' moments several times too large. Its competing phases and elements may have used any of our builds. Put on one zero, their energies agreed within 0.13 meV per atom in nine of ten, but about one magnetic run in fifty ended in another state."}, "notes": ["The moments are spins alone, and a site's is that within a sphere whose radius is about 0.4 of its atom's shortest bond.", "A label such as Zr1 counts that element's sites, in the structure's order.", "The polarisation is averaged over about 0.1 eV, and is negative since it favours the spin of the negative moments."], "caution": "Some of these results are doubtful; see the notes after them.", "values": {"magnetic_order": "ferrimagnetic", "kind_of_order_is_decided_in_this_method": true, "net_moment_μB_per_formula_unit": 0.03, "magnetisation_T": 0.002, "site_moments_μB": {"Zr1": 0.44, "Zr2": -0.43, "Au1": -0.04}, "spin_polarisation_at_fermi_level_percent": -1, "list_of_orders": [{"order": "parallel spins (0.2 μB on Zr)", "energy_meV_per_magnetic_atom": -9.9}, {"order": "no moments", "energy_meV_per_magnetic_atom": 0}]}, "structure": {"cell": {"a": 3.16, "c": 19.319}, "sites": [["Mg", "1a", 0, 0, 0], ["Zr", "2g", 0, 0, 0.1912], ["Zr", "2g", 0, 0, 0.3969], ["Au", "1d", 0.5, 0.5, 0.5], ["Au", "2h", 0.5, 0.5, 0.0905], ["Au", "2h", 0.5, 0.5, 0.2939]], "relaxed_in": "r²SCAN", "starting_structure": "a calculated one from the Alexandria database"}, "ground_state": {"method": "r²SCAN", "program": "dft", "energy_above_hull_meV_per_atom": 69}, "notes_on_the_results": {"notes": ["By their coarse meshes of k-points, the list's energies can be several meV off.", "Its opposed Zr moments are equal, as in an antiferromagnet, and it counts as ferrimagnetic only because no symmetry relates their sites. Spins are parallel out to 3.16 Å, and opposed in all of the Zr1–Zr2 pairs at 3.97 Å and in none of the Zr2–Zr2 pairs at 3.98 Å. DFT often gives a metal weak moments that the real one lacks, so this one's may not be real.", "This is the lowest state found from three collinear starts. The list's distances and energies, per Zr, are from rougher runs with fewer k-points, on the structure relaxed from parallel spins. With the two compared states relaxed and with the full k-points, this state lies 12.9 meV per Zr below the state without moments.", "Its bands and formation energy have no values with spin–orbit coupling, since the further runs for that didn't find the crystal's magnetic state again.", "The sizes of their spin moments in μB with the coupling, and in brackets without it, are: Zr 0.46 (0.09 to 0.45), net 0.03 (1.15) per formula unit."]}}